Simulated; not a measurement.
{"formula": "HgCd2O3", "space_group": "Imm2", "property": "relaxed structure and formation energy", "method": {"name": "r²SCAN", "program": "dft", "known_error": "On oxides and halides in our tests, it missed measured formation enthalpies by 0.07 eV per atom and volumes by 1% on average. Its competing phases and elements may have used any of our builds. Put on one zero, their energies agreed within 0.13 meV per atom in nine of ten, but about one magnetic run in fifty ended in another state."}, "notes": ["A learned potential took the relaxation's first steps, and DFT finished it. No distortion of lower symmetry was looked for, except any that an order of spins or orbitals brings, so the crystal may be unstable against one.", "The values with spin–orbit coupling rest on a further run, with no atom moved. All the others leave it out.", "The hull is built from a list of measured and predicted phases of these elements, in the same method. Most of those were relaxed by a learned potential and then loosely by DFT, which in a few left the potential's cell as it was.", "A label such as O1 counts that element's sites, in the structure's order.", "The formation energy is relative to solid Hg, hcp Cd and O₂ molecules.", "Its two gaps alone don't show whether spin–orbit coupling has inverted the bands."], "caution": "Some of these results are doubtful; see the notes after them.", "structure": {"cell": {"a": 3.616, "b": 10.871, "c": 5.12}, "sites": [["Hg", "2a", 0, 0, 0], ["Cd", "4d", 0, 0.3329, 0.0072], ["O", "2b", 0, 0.5, 0.7689], ["O", "4d", 0, 0.1714, 0.7496]], "relaxed_in": "r²SCAN", "before_relaxation": {"source": "a calculated one from the Alexandria database", "space_group": "Imm2", "cell": {"a": 3.677, "b": 11.04, "c": 5.213}, "sites": [["Hg", "2a", 0, 0, 0], ["Cd", "4d", 0, 0.3327, 0.0062], ["O", "2b", 0, 0.5, 0.7681], ["O", "4d", 0, 0.1714, 0.748]]}}, "values": {"formation_energy_eV_per_atom": -0.851, "energy_above_hull_meV_per_atom": 136, "cohesive_energy_eV_per_atom": 2.71, "band_gap_eV": 0.0, "states_at_fermi_level_per_eV_per_atom": 0.015, "unenhanced_sommerfeld_coefficient_mJ_per_K2_per_mol_of_atoms": 0.04, "density_g_per_cm3": 7.81, "volume_Å3_per_atom": 16.77, "magnetic_order": "none", "formation_energy_with_spin_orbit_eV_per_atom": -0.849, "band_gap_with_spin_orbit_eV": 0.06, "dimensions_of_bonding": 3, "is_polar": true, "nearest_neighbours_Å": {"Cd–O": 2.19, "Hg–O": 2.26}, "neighbours": {"Hg": "4 O (2 at 2.26 and 2 at 2.27 Å) [HgO₄ tetrahedron]", "Cd": "4 O (3 at 2.19 and 1 at 2.20 Å) [CdO₄ tetrahedron]", "O1": "2 Cd at 2.19 Å and 2 Hg at 2.27 Å", "O2": "3 Cd (2 at 2.19 and 1 at 2.20 Å) and 1 Hg at 2.26 Å"}, "shortest_distances_of_other_pairs_Å": {"Hg–Cd": 3.6, "Cd–Cd": 3.62, "Hg–Hg": 3.62}, "lowest_mixture_of_other_formulas": [{"formula": "HgCdO2", "space_group": "C2/m", "share_of_atoms": 0.667, "formation_energy_eV_per_atom": -0.853, "structure_is_from": "the Materials Project"}, {"formula": "CdO", "space_group": "Fm-3m", "share_of_atoms": 0.333, "formation_energy_eV_per_atom": -1.257, "structure_is_from": "the Materials Project"}], "energy_above_that_mixture_meV_per_atom": 136}, "notes_on_the_results": {"notes": ["The states at the Fermi level are averaged over about 0.1 eV. The mesh of k-points doesn't resolve so few, so they and the Sommerfeld coefficient are only rough.", "Through its 4 O, Hg shares corners with 2 Hg (Hg–O–Hg 105°) and 10 Cd. Through its 4 O, Cd shares corners with 5 Hg and 7 Cd (Cd–O–Cd 111 to 112°).", "Another structure of this formula, one from Alexandria in space group R-3m, lies 130 meV per atom below the crystal. That structure has a formation energy of −0.981 eV per atom and 15.1 Å³ per atom, and is listed with 6 atoms in its primitive cell. On its own mesh of k-points, that structure's gap is 0.4 eV in r²SCAN (a full calculation, which looks between those k-points, may find it up to 1 eV narrower, or closed).", "No lower state came from starting with parallel spins.", "Any gap is under 0.05 eV, as the valence and conduction bands touch or nearly do.", "Its bands, in r²SCAN, touch or overlap only slightly, and that functional can close a real gap."]}, "run_times": {"relaxation_and_ground_state": ["The learned potential PET-MAD, first guess at the structure, which DFT may not use (6 atoms): 13 s on 4 vCPUs (AMD EPYC).", "r²SCAN single point, 5 runs (6 atoms): from 10 s (200 k-points, light settings) to 23 s (960 k-points) on 4 vCPUs (AMD EPYC), summing to 67 s.", "r²SCAN relaxation (6 atoms, 432 k-points, 5 steps): 22 s on 4 vCPUs (AMD EPYC).", "r²SCAN single point with band energies, 2 runs (6 atoms, 480 k-points): 10 s (bands at 327 k-points) and 20 s (bands at 1,173 k-points) on 16 vCPUs (AMD EPYC).", "r²SCAN single point with band energies (6 atoms, 480 k-points, bands at 18 k-points): 20 s on 4 vCPUs (AMD EPYC).", "r²SCAN single point with density of states (6 atoms, 243 k-points, 1,944-point k-mesh for the density of states): 30 s on 4 vCPUs (AMD EPYC).", "r²SCAN+SOC single point with density of states (6 atoms, 243 k-points, 1,944-point k-mesh for the density of states): 46 s on 16 vCPUs (AMD EPYC).", "r²SCAN+SOC single point with band energies, 2 runs (6 atoms, 243 k-points): 11 s (bands at 12 k-points) and 17 s (with a search for the band edges over many further k-points) on 16 vCPUs (AMD EPYC).", "Together these used 38 vCPU-minutes."]}}